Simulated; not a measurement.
{"formula": "Tl3Sc3US8", "space_group": "R-3m", "property": "altermagnetism and spin splitting", "method": {"name": "r²SCAN+rVV10", "program": "dft", "known_error": "Its classing of a given order agreed with a second analysis for all 137 antiferromagnets in our tests, so it is as sure as the calculated order and structure."}, "notes": ["These values belong to the calculated collinear order, which may well not be the real one, and another order would have others.", "The values leave out spin–orbit coupling.", "The remaining notes are on the crystal's structure and ground state.", "A partly filled 5f shell has several states in r²SCAN, and a calculation can end in one that is up to 0.1 eV per atom above the lowest, with another gap and another ranking of the magnetic orders.", "The moments on uranium are the spins alone, without the orbital moment, which opposes the spin and is usually as large or larger. The real moments on uranium, and their order, may be quite different, or they may vanish.", "r²SCAN puts the filled 5f levels of uranium too high and the empty ones too low, so the real gap may be much wider than r²SCAN's.", "With spin–orbit coupling a gap in r²SCAN+rVV10 is usually too narrow, so it needn't be nearer the real one than the gap without.", "r²SCAN+rVV10 can choose the wrong magnetic order, or give one to a crystal that really has none."], "caution": "The crystal's structure or ground state is in some doubt; see the notes after the results.", "values": {"is_altermagnet": false, "largest_spin_moment_within_a_sphere_μB": 1.86}, "structure": {"cell": {"a": 7.622, "c": 22.328}, "sites": [["Tl", "9d", 0.5, 0, 0.5], ["Sc", "9e", 0.5, 0, 0], ["U", "3a", 0, 0, 0], ["S", "6c", 0, 0, 0.2705], ["S", "18h", 0.1609, 0.8391, 0.6022]], "relaxed_in": "r²SCAN+rVV10", "starting_structure": "a calculated one from the Alexandria database"}, "ground_state": {"method": "r²SCAN+rVV10", "program": "dft", "energy_above_hull_meV_per_atom": 28, "magnetic_order": "antiferromagnetic"}, "notes_on_the_results": {"notes": ["In the calculated order, spins are opposed in 2/3 of the U–U pairs at 7.62 Å and in 1/3 at 8.65 Å. The real crystal's pattern can be another.", "It isn't an altermagnet, since a translation takes one spin's atoms to the other's, which makes the two spins' bands the same at every k-point. None of the orders that were searched is one.", "The remaining notes are on the crystal's structure and ground state.", "A distortion to a lower symmetry strains the crystal by up to 0.3%, which is averaged out in the structure that is given.", "The ground state's band edges weren't searched for again with spin–orbit coupling, so its gap with that may be too wide."]}}